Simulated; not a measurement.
{"defect": "interstitial Zn", "place": "0.7 Å into the amorphous InGa₃Zn₂O₈ from interface 2, amorphous InGa₃Zn₂O₈ over amorphous Al₂O₃", "stack": "amorphous Al₂O₃ on amorphous InGa₃Zn₂O₈", "series": ["interstitial Zn in a stack of amorphous Al₂O₃ on amorphous InGa₃Zn₂O₈, by its depth at interface 2, amorphous InGa₃Zn₂O₈ over amorphous Al₂O₃"], "model": "The clean cell has 270 atoms and is 11.0 × 11.0 Å in the plane. It repeats 14 Å of amorphous InGa₃Zn₂O₈ and 11 Å of amorphous Al₂O₃, with no vacuum. The periodic stack has 14 Å of amorphous InGa₃Zn₂O₈ and 11 Å of amorphous Al₂O₃, with two abrupt interfaces and no hydrogen. Both glasses were melted and quenched together, with walls to keep their cations from mixing, on the learned potential NEP89, and then annealed on the learned potential PET-MAD, while a restraint kept the layers from polarising along the normal. This one was chosen from 8 that r²SCAN relaxed, by their energies, gaps, built-in fields and odd coordinations. It was quenched as InGaZnO₄, and Ga then replaced half of the In, evenly in depth and on the sites with fewer neighbours. r²SCAN aged it by keeping whichever of 1022 local disturbances lowered it, and relaxed its atoms and its period at a fixed area. The glass rearranged on that replacement, with atoms moving by up to 2.2 Å, so a site may have other neighbours than in the InGaZnO₄ stack. It is one model of many possible local structures.", "method": "Plane-wave PAW DFT in our DFT code, with waves that fade out about a cutoff of 510 eV and end at 561, the one k-point (¼, ¼, ¼) and 0.01 eV of Gaussian smearing. The meta-GGA r²SCAN and the screened hybrid HSE06 each relaxed all the atoms, at a fixed lattice. The learned potential PET-MAD, which knows no charge, relaxed 76 starts near this site and proposed 31 forms. Rough neutral single points, and then the relaxed states' orbitals, suggested which charges could be stable with the Fermi level between about 0.0 and 4.5 eV on HSE06's scale below. No charge past ±4 was tried, nor past ±2 in a cell that differs from the clean one only by an O atom or an added H. r²SCAN relaxed the likeliest forms, and some that were built by rule, with the charge +2, +1 or 0. In each charge that it held, it also relaxed any new form among the lowest two that another learned potential found from those forms and 32 or more distortions. That search had two rounds, whose starts and forms are counted together, repeats included. The second had more and other distortions, and handed up to twice as many forms to r²SCAN. HSE06 relaxed the lowest of them and further starts, with the charge +2 or +1. Each charge's lowest state was then solved again, in every functional, with a free spin and a search for lower electronic states. A charge counts only if it stays at the defect. Its periodic images are removed by this study's own solution of Komsa and Pasquarello's model, with a Gaussian charge and a fitted dipole between layers of calculated permittivity, lined up at the far atoms. As a check, HSE06 relaxed each state again in a cell of twice the area, without that search. A layer's band edges are calculated apart, in the same functional on a k-mesh, and lined up by the potential at its inner atoms. They are the bulk material's, and lack a thin layer's confinement, though a monolayer's are those of the lone sheet. A crystal's have r²SCAN's shift from spin–orbit coupling, which nothing else has, and a glass's lie in the tails of its bands. No energy has vibrations or temperature.", "known_errors": "Against 10 measured levels of dangling bonds at Si and SiC under SiO₂, HSE06 was 0.58 eV off on average (28% of the gap). That failed our check, as it did no better between like cases than predicting no change. On Si its +1/0 levels were on average 0.31 eV too low (28%), and its 0/−1 levels 0.13 eV too high (12%). On SiC those of a C adatom over a second-layer C, which may not be the measured centre, were 2.01 eV too high (62%). Against 46 measured levels of main-group defects in bulk crystals, placed in the middle of such stacks' channels, HSE06 gave a value for 43, and was 0.13 eV off on average (7% of the gap). That missed our marks, but beat predicting no change between like cases. Against 24 measured levels of transition metals placed likewise, HSE06 was 0.18 eV off on average (13% of the gap). That passed our check. Against 9 measured levels in insulators, which are less surely assigned, HSE06 gave a value for 7, and was 0.54 eV off on average (8% of the insulator's calculated gap), mostly too low. That missed our marks, but beat predicting no change between like cases. Against 36 measured valence offsets at insulators, HSE06 was 0.73 eV off on average (36% of their size), mostly too low. That missed our marks, but beat predicting no change between like cases. HSE06's isotropic hyperfine couplings were a median of 22% from 9 measured ones. That missed our marks, but beat predicting no change between like cases. A 4×4 k-mesh moved r²SCAN's formation energies of seven defects by up to 0.03 eV (about 1%) in a stack on Si that is 12 Å wide, and a Si vacancy's by 0.18 eV (about 5%) in one of 11 Å. The search for forms had one round unless the method says two, and it can miss a lower one, above all in a glass. After one round, a harder search put some charge over 0.1 eV lower in r²SCAN in 18 of 70 random defects, by 0.55 eV on average (19% of those formation energies) and up to 1.3. After two, a third round did so in 8 of 50 others, by 0.47 eV on average (23% of those formation energies) and up to 1.0. A state with fewer than two unpaired electrons had our DFT code's light search for lower electronic states, and its standard one lowered none of 180 such states. In 139 defects, VASP's r²SCAN levels on the same structures differed by 0.02 eV on average (0.8% of the first layer's HSE06 gap).", "notes": ["In HSE06's charge +2 the stack has rebonded well beyond the defect, and an atom over 5 Å away has moved by over 1 Å. Its energy and levels include that rearrangement.", "None of the other charges that were tried gave HSE06 a deep level in that range. This cell can't show a shallow level.", "In HSE06 the valence band of amorphous Al₂O₃ reaches into the gap of amorphous InGa₃Zn₂O₈, to 0.38 eV, so a level or a Fermi level under that lies in that band."], "conventions": "Edges, levels and orbitals count from each functional's own valence edge of amorphous InGa₃Zn₂O₈, where that layer comes nearest to the defect. A formation energy has the Fermi level there, and exchanges atoms with hcp Zn. A solid element has its r²SCAN structure, a dense k-mesh, and no spin unless it's Cr, Mn, Fe, Co or Ni. A hybrid's energy for a metal is a doubtful zero, as the program often warned there of an unstable state, and its search lowered Co and Ni by 0.1 to 0.3 eV an atom. Atoms keep their numbers in the clean stack. The near atoms' places count from the defect's centre, with z across the layers. Each is at its periodic image nearest that, so a bond may cross the cell's edge. An IAO charge is an atom's charge in our DFT code's intrinsic atomic orbitals.", "band_edges_eV": {"HSE06": {"amorphous InGa₃Zn₂O₈": {"valence": 0.0, "conduction": 2.86}, "amorphous Al₂O₃": {"valence": 0.38, "conduction": 5.82}}, "HISS": {"amorphous InGa₃Zn₂O₈": {"valence": 0.0, "conduction": 3.81}, "amorphous Al₂O₃": {"valence": 0.34, "conduction": 6.85}}, "TASK": {"amorphous InGa₃Zn₂O₈": {"valence": 0.0, "conduction": 2.71}, "amorphous Al₂O₃": {"valence": 0.27, "conduction": 6.39}}, "r²SCAN": {"amorphous InGa₃Zn₂O₈": {"valence": 0.0, "conduction": 1.71}, "amorphous Al₂O₃": {"valence": 0.35, "conduction": 4.72}}}, "lowest held charges as the Fermi level rises through the gap of amorphous InGa₃Zn₂O₈": {"HSE06": ["+2"], "HISS": ["+2"], "TASK": ["+2"], "r²SCAN": ["+2"]}, "charge_states": [{"charge": "+2", "formation_energy_eV": {"HSE06": -5.02, "HISS": -6.26, "r²SCAN": -3.41}, "in_HSE06": {"net_spin_moment_mu_B": 0, "atoms": [{"atom": "Zn271", "bonds_angstrom": {"O65": 1.981, "O208": 1.995, "O136": 2.001, "O109": 2.018}, "bond_angles_degrees": [84.2, 96.0, 100.5, 101.3, 115.0, 143.8], "iao_charge": 1.53}, {"atom": "Ga32", "bonds_angstrom": {"O256": 1.846, "O257": 1.848, "O80": 1.86, "O209": 1.895}, "bond_angles_degrees": [80.1, 104.8, 107.5, 112.7, 120.6, 130.6], "iao_charge": 1.14, "iao_charge_in_the_clean_stack": 1.13}, {"atom": "O135", "bonds_angstrom": {"Al181": 1.72, "Ga5": 1.873}, "bond_angles_degrees": [135.5], "iao_charge": -0.88, "iao_charge_in_the_clean_stack": -0.84}, {"atom": "Zn42", "bonds_angstrom": {"O91": 1.924, "O87": 1.966, "O227": 2.032, "O248": 2.056}, "bond_angles_degrees": [85.2, 104.3, 105.0, 107.8, 110.1, 138.4], "iao_charge": 1.52, "iao_charge_in_the_clean_stack": 1.53}, {"atom": "O256", "bonds_angstrom": {"Ga32": 1.846, "Ga34": 1.851, "Ga35": 1.956}, "bond_angles_degrees": [109.7, 120.6, 128.8], "iao_charge": -0.77, "iao_charge_in_the_clean_stack": -0.87}, {"atom": "Zn46", "bonds_angstrom": {"O92": 1.963, "O77": 1.97, "O65": 2.067, "O128": 2.069}, "bond_angles_degrees": [79.9, 86.5, 103.7, 109.4, 120.6, 159.3], "iao_charge": 1.53, "iao_charge_in_the_clean_stack": 1.54}, {"atom": "O114", "bonds_angstrom": {"Al181": 1.732, "Ga28": 1.82}, "bond_angles_degrees": [128.0], "iao_charge": -0.92, "iao_charge_in_the_clean_stack": -0.95}, {"atom": "O82", "bonds_angstrom": {"Al172": 1.884, "Al153": 1.906, "Al176": 2.1, "Al171": 2.182}, "bond_angles_degrees": [87.8, 89.8, 92.6, 97.1, 97.3, 172.8], "iao_charge": -0.87, "iao_charge_in_the_clean_stack": -0.87}], "new_bonds_angstrom": {"Zn42–O248": 2.06, "Zn46–O128": 2.07, "Zn49–O88": 2.25, "O65–Zn271": 1.98, "O82–Al176": 2.1, "O109–Zn271": 2.02, "O136–Zn271": 2.0, "Al185–O236": 2.0, "O208–Zn271": 2.0}, "broken_bonds_angstrom": {"Ga32–O135": 2.85, "Zn42–O256": 3.29, "Zn46–O114": 2.76, "O82–Al149": 2.58}, "largest_move_of_a_host_atom_angstrom": {"within 5 Å": 0.88, "beyond": 1.07}, "included_correction_for_periodic_images_eV": 0.17, "near_atoms_angstrom": {"Zn271": [0.0, 0.0, 0.0], "O65": [1.07, 1.03, 1.32], "O208": [0.12, -1.17, -1.61], "O136": [-0.16, 1.48, -1.34], "O109": [-1.82, 0.06, 0.87], "Zn55": [-1.86, 1.78, -0.2], "O114": [2.59, -1.02, -0.45], "Al185": [0.27, 0.25, -2.86], "Al181": [1.51, -2.26, -0.99], "Ga35": [-1.46, -0.5, 2.68], "O256": [-1.22, -2.25, 1.85], "Zn46": [2.79, 1.62, 0.33], "O135": [0.73, -3.27, 0.17], "Ga19": [0.65, 2.76, 1.91], "In22": [2.04, -0.34, 2.74], "Al143": [0.48, 3.25, -1.37], "O209": [-2.38, -2.28, -1.34], "Ga32": [-2.09, -2.98, 0.4], "O92": [2.3, 2.69, -1.24], "Ga34": [0.3, -3.06, 2.54], "O77": [3.73, 0.29, 1.44], "Ga28": [4.29, -1.22, 0.19], "O80": [-3.89, -2.51, 0.53], "O257": [-1.58, -4.75, 0.38], "O91": [-2.29, -1.35, 4.29], "Ga5": [0.29, -5.08, 0.27], "O128": [3.71, 3.41, 0.81], "Zn42": [-2.88, -3.17, 4.55], "O87": [-4.31, -3.53, 3.25], "O227": [-2.24, -5.05, 4.12], "O248": [-3.81, -3.14, 6.38], "Al176": [-4.03, 5.09, -7.88], "Al172": [-3.81, 3.26, -10.23], "Al171": [4.57, 4.31, -9.67], "Al153": [-2.7, -5.12, -10.19], "O82": [-4.39, 5.03, -9.94]}}, "change of HSE06's formation energy in a cell of twice the area, eV": 0.06, "higher_forms_without_the_electronic_search": {"HSE06": [{"eV_higher": 0.05, "net_spin_moment_mu_B": 0, "new_bonds_angstrom": {"Ga34–O135": 2.18, "Zn46–O128": 2.11, "O65–Zn271": 2.03, "O73–Al181": 2.1, "O82–Al176": 2.11, "O86–Al185": 2.26, "O109–Zn271": 2.05, "O135–Zn271": 2.07, "O136–Zn271": 2.16, "O208–Zn271": 2.11}, "broken_bonds_angstrom": {"Ga5–O135": 3.11, "Zn46–O114": 2.71, "O82–Al149": 2.6}}], "r²SCAN": [{"eV_higher": 0.08, "net_spin_moment_mu_B": 0, "new_bonds_angstrom": {"Ga34–O135": 2.15, "Zn46–O128": 2.1, "O65–Zn271": 2.01, "O73–Al181": 2.12, "O82–Al176": 2.14, "O109–Zn271": 2.04, "O135–Zn271": 2.08, "O136–Zn271": 2.18, "O208–Zn271": 2.11}, "broken_bonds_angstrom": {"Ga5–O135": 3.09, "Zn46–O114": 2.69, "O82–Al149": 2.57}}, {"eV_higher": 0.12, "net_spin_moment_mu_B": 0, "new_bonds_angstrom": {"Ga34–O135": 2.2, "O65–Zn271": 2.03, "O73–Al181": 2.14, "O86–Al185": 2.26, "O109–Zn271": 1.99, "O135–Zn271": 2.04, "O136–Zn271": 2.18, "O208–Zn271": 2.12}, "broken_bonds_angstrom": {"Ga5–O135": 3.14}}, {"eV_higher": 0.47, "net_spin_moment_mu_B": 0, "new_bonds_angstrom": {"Zn42–O248": 2.04, "Zn49–O88": 2.06, "O109–Zn271": 1.91, "O208–Zn271": 1.97, "O209–Zn271": 2.2, "O256–Zn271": 2.15}, "broken_bonds_angstrom": {"Ga32–O135": 2.91, "Zn42–O256": 3.33, "Zn49–O80": 2.71}}]}}], "charges_tried_and_not_held": {"HSE06": {"+1": "an electron lay in the stack's own empty states, wholly or in part"}, "r²SCAN": {"+1": "an electron lay in the stack's own empty states, wholly or in part", "0": "an electron lay in the stack's own empty states, wholly or in part"}}, "agreement_of_the_functionals": {"formation_energies_of_one_sign": "1 of 1"}, "run_times": ["r²SCAN relaxation in our DFT code, 11 runs (270 to 271 atoms): 85 to 265 s each on 16 vCPUs (AMD EPYC, Intel Xeon).", "search of the defect's forms with the learned potential PET-MAD, 2 runs (271 atoms): 386 to 499 s each on 16 vCPUs (Intel Xeon).", "r²SCAN single point with a search for lower states in our DFT code, 2 runs (270 to 271 atoms): 137 to 272 s each on 16 vCPUs (AMD EPYC, Intel Xeon).", "r²SCAN rough single points on the proposed forms in our DFT code, 6 runs (271 atoms): 85 to 317 s each on 16 vCPUs (AMD EPYC, AMD EPYC 9755, Intel Xeon).", "relaxations with a learned potential, and not DFT, 2 runs (271 atoms): 11 to 21 s each on one shared H100.", "HSE06 relaxation in our DFT code, 2 runs (270 to 540 atoms): 25 to 29 s each on one H200.", "HSE06 single point with a search for lower states in our DFT code (270 atoms): 588 s on 32 vCPUs (AMD EPYC).", "HSE06 relaxation in our DFT code, 2 runs (271 atoms): 618 to 636 s each on 16 vCPUs (Intel Xeon 6975P-C).", "HSE06 relaxation in our DFT code (271 atoms): 1,892 s on 32 vCPUs (Intel Xeon).", "HSE06 single point with a search for lower states in our DFT code (271 atoms): 47 s on one H100.", "HISS single point with a search for lower states in our DFT code (271 atoms): 52 s on one H100.", "HISS single point with a search for lower states in our DFT code (270 atoms): 559 s on 32 vCPUs (AMD EPYC).", "TASK single point with a search for lower states in our DFT code (271 atoms): 13 s on one H100.", "TASK single point with a search for lower states in our DFT code (270 atoms): 145 s on 16 vCPUs (AMD EPYC).", "r²SCAN relaxation in our DFT code (270 atoms): 14 s on one H100.", "HSE06 relaxation in our DFT code (541 atoms): 47 s on one H100."]}